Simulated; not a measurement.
{"film": "NbSi2", "face": "NbSi₂(10-12)", "precursor": "Nb(CH3O)5", "co_reactants": ["SiH4", "H2"], "about": "A calculated cycle of thermal atomic layer deposition (ALD), in growth on one face of the film itself, so it says nothing of nucleation on another material. Its values are calculated, and use a measurement only where they say so. The precursor and the process may never have been tried, and volatility wasn't calculated. * marks an adsorbed species, (g) a gas and (s) a solid. Formulas show which atoms are joined, and no multiple bonds.", "caveat": "In rev-vdW-DF2's tests of this slab with Cl, CO and an adatom, a finer k-mesh than the energies' moved an energy of adsorption by up to 0.006 eV (0.5%), a wider cell (where the site was the same) by 0.01 eV (1.0%), and more held layers by 0.03 eV (2.5%), where the percentages are of those energies' mean size.", "series": ["Thermal ALD on NbSi₂(10-12) with SiH4 and then H2, in which the metal's precursor changes", "Thermal ALD on NbSi₂(10-12) from Nb(CH3O)5, in which the co-reactant changes", "Thermal ALD from Nb(CH3O)5 and SiH4 and then H2, in which the film or its face changes"], "conditions": "Nb(CH3O)5 at 10 Pa for 2 s, then SiH4 at 100 Pa for 10 s, then H2 at 100 Pa for 10 s, each followed by 5 s in vacuum. Single Nb(CH3O)5 units are in equilibrium with larger molecules, which are taken to land as such units with no barrier.", "method": {"slab": "The slab was cut from the crystal at rev-vdW-DF2's lattice (a = 4.810, c = 6.607 Å), and is 7.6 Å thick, with its lowest 52% of atoms held and Si outermost. In rev-vdW-DF2 it had the lowest surface energy, by only 1 to 3%, of 24 endings of 6 low-index faces that aren't polar, each in its smallest cell, at chemical potentials midway between those of the film's equilibria with its two neighbouring solids.", "dft": "Plane-wave PAW DFT in our DFT code. Each adsorbed fragment and each step was calculated alone on a slab about 11 to 14 Å wide. Learned potentials proposed poses and paths, and rev-vdW-DF2 gave the structures and the adsorbates' harmonic vibrations. r²SCAN+rVV10, optB88-vdW and RPBE are single points on those. optB88-vdW is close kin to rev-vdW-DF2, so their agreement shows little. RPBE has no dispersion, and can leave a molecule unbound on those structures, which acts as a false barrier to its landing, so its kinetics means little for bulky precursors.", "network": "The steps were listed by rule: the loss of each ligand, the scissions of small fragments, chosen transfers of H and of ligands, and the ways to volatile products. A step outside that list may be faster. A metal complex or silane that any of our cycles doses is taken only in the pose in which it lands, even where a step makes it on the face. Some have a form that is lower by 0.2 to about 2 eV, so such a step can be far too slow. No step here joins C* to C2*, which can matter. ", "rates": "Harmonic transition-state theory, on the adsorbates' own modes less a saddle's lowest, with those under 50 cm⁻¹ raised to that, and ideal gases with their full entropy. There's no tunnelling, and equivalent paths count once. Diffusion and a molecule's landing in its adsorbed state are assumed to have no barrier. An atom joins or leaves a solid, with no barrier, as a bare adatom. On a flat face a lone one usually lies well above the solid, so the last ligand may leave more easily at a real step or island. A metal atom can also do so with one of the face's O, as at a kink, and in a further run with one halogen. Either can give etching, which may or may not be real. Where DFT's layers of a compound film's own elements, or of Al or Zn, gather into islands, atoms also pass straight between those and the solids, which can speed etching as well as growth, though a step's values are a lone adatom's. Other atoms first have to leave theirs.", "simulation": "Our own mean-field rate equations, with 15 sites a nm² and nothing fitted to measurements, ran from the clean face for up to 100 cycles. Residues can go on building up for thousands, so even a growth that isn't marked as still changing may later fall, or stop. By-products never return, one with a metal, Si or B but no C or H leaves no faster than its vapour pressure in that functional allows (where it isn't also a reactant, and the calculated solids and 100 Pa of O2 can make it up; RPBE's is often many powers of ten above the others', and can give false etching), and the face keeps its structure. In a cycle, residues stay on top and block the face, and a solid that their chemical potentials favour is only noted. The precursor was also run by itself, on the steps that all its cycles on this face share, and once more with its metal's carbides, nitrides, oxides and phosphides free to grow and one atomic layer of the film within reach. Any carbon of its own can also become graphite, with no barrier, in a third such run, and in no other. In those three its own O, and its N except on a nitride, are crowded as its other fragments are. No other solid has a surface of its own, so the model can miss the growth of an oxide that ends a real window. The cycles ended sooner only where they repeated exactly, or were very slow to integrate. Any others are marked as still changing if their deposit varied by over 5% plus 0.005 atoms a nm² in the last 30, unless they swing. A swing's mean can depend on the time steps. The metal and each calculated compound of the film's two elements can grow, with no barrier to nucleation or to mixing, though a bare metal atom reaches a compound only through its pure solid, and one atomic layer of the earlier film can react in each cycle, or in the whole of a reactant's run by itself. Many windows rest on that depth. Si or B that nothing takes up stays adsorbed, so its dose limits itself by assumption. Bare foreign adatoms that are under 1e-20 a site name no solid, unless the face also holds islands of them, or bare carbon chains.", "crowding": "A fragment's binding weakens as in DFT's layers of it, or of one with the same two or more atoms other than H, and steeply beyond the densest, which a small cell can make too sharp for a large ligand. Any other, and NH3, is raised by the layer's spreading pressure times its van der Waals footprint, and if it's volatile by at most its binding. Any attraction in DFT's layers is left out, unless single atoms gather into islands. A gas with a calculated vapour pressure counts as volatile above 1e-4 Pa, a sharp switch that can itself start or stop the growth. Only this cycle's own layers lend their curves, so another cycle on this face may crowd the same fragment differently. A molecule that may lie on top of the layer takes almost no room, so one that evaporates slowly can pile up past a layer. A metal complex's saddle is raised as its reactants are, and any other by the mean of its two sides. There are no hydrogen bonds between unlike species, so NH3 and H2O are hindered too much. In 5678 of our rev-vdW-DF2 calculations of a fragment or a saddle in a layer of another, made after this rule was chosen, the mean rise was 0.52 eV, and 0.80 eV by this rule, whose mean error was 0.50 eV (77% of the rises' mean size). 40% of those layers were of O, CO, Cl or F, and 75% on pure metals. A full layer can jam, since a step's products need their whole size in it, which can give a false lack of growth. Growth can be very sensitive to those sizes: making one residue 7% smaller cut one cycle's a hundredfold, and giving fragments that differ only in H their own sizes, in place of one, moved some onsets by over 200 K, in several functionals alike. The model also assumes that H crowds only H, that bare metal atoms crowd only each other, that a co-reactant's own O, N, halogen, Si, B, Al or Zn species crowd only each other (but for O beside a halide or oxide precursor), and that all the rest crowd each other. In DFT's layers those groups do crowd each other. The assumption stands in for a real layer's defects and for reactions on top of it, so the groups' amounts can add up to more than a real face holds. One further run has a single group."}, "checks_against_measurements": ["This model missed our pass mark against published processes (70% of each outcome right, and temperatures within 50 K, better than guessing their median and 75% in order). So did an earlier version, whose cases guided its changes. It ran at its own doses, on flat faces, and is fitted to no case, but wasn't built blind to any. Growth counted, self-limited or not, at any temperature that the paper tried, unless one foreign solid stayed favoured. The figures are rev-vdW-DF2's. Its new cases are too few for a pass. Of 6 processes that grew the metal, it grew it in 3, but all of those are just old cases with one more dose. In 6 that grew an oxide or a nitride, it grew no metal, but nothing else either. For 7 precursors, its temperatures of decomposition were a mean 219 K from the published ones (42% of the absolute temperature; +162 K with its sign), or 120 K (23%; +40 K) if their carbon can become graphite, against 85 K for guessing their median. Many of the published ones are only upper bounds, and one is disputed. On the old cases, which are no test of the changes, it grew the metal in 19 of the 24 that did (RPBE in 4, and rev-vdW-DF2 in 2 if every adsorbate crowds every other), and wrongly in 3 of the 11 that didn't. It was off by 78 K (16%; +58 K) in 18 lowest reported temperatures of growth, against 47 K for guessing, and by 267 K (50%; +255 K) in 8 of decomposition, or 126 K (24%; +37 K) with graphite, against 86 K. Temperatures outside 50 to 650 °C count as those ends, and without graphite 9 of the 15 precursors didn't decompose below 650 °C. Most of the processes that grew the metal burn the ligands of Ru, Rh or Ir, and none confirms the model's growth from a chloride, or of a silicide or an aluminide.", "Against the tabulated enthalpies of 26 whole reactions of 12 precursors (halides, carbonyls and RuO₄), for each molecule of precursor, the mean absolute error was 1.57 eV (47% of the mean size) in rev-vdW-DF2, 1.59 (47%) in r²SCAN+rVV10, 1.94 (57%) in optB88-vdW and 1.76 (52%) in RPBE. Every one was too far uphill in every method, so the methods' spread doesn't show this error. VASP repeated three of them in all but RPBE, and was a further 0.05 to 0.36 eV uphill (2% to 13% of the error). In rev-vdW-DF2, 93 differences between them of over 0.3 eV (5.1 on average) were 15% off, and 95% had the right sign. So rev-vdW-DF2 missed our pass mark (0.5 eV and 15%). For 3 that burn two precursors' ligands, the mean absolute error was 5.53 eV (8.9% of the mean size) in rev-vdW-DF2, 4.46 (7.1%) in r²SCAN+rVV10, 5.67 (9.1%) in optB88-vdW and 4.88 (7.8%) in RPBE. So rev-vdW-DF2 missed our pass mark (the same).", "Against 15 barriers of small molecules on Ru, Rh, Ir and NiAl, derived from measurements (three are those of functionals that match molecular beams, one of them RPBE), the mean absolute error was 0.41 eV (46% of the mean size) in rev-vdW-DF2, 0.50 (55%) in r²SCAN+rVV10, 0.35 (39%) in optB88-vdW and 0.16 (18%) in RPBE. On average rev-vdW-DF2 put the 7 from the gas 0.56 eV (77%) too low, the 5 splittings on the surface 0.29 eV (31%) too low and the 3 recombinations 0.28 eV (22%) too high. In rev-vdW-DF2, 29 differences between them of over 0.2 eV (0.87 on average) were 58% off, and 86% had the right sign. So rev-vdW-DF2 missed our pass mark (0.2 eV and 25%, with differences under 50% off and 85% right in sign). RPBE met it. Trends between faces are barely tested. No measured case had a halogen, a precursor or a large ligand, or was on Mo or a silicide.", "Against 9 binding energies of H, O and small molecules on Ru, Rh and Ir, derived from measurements, the mean absolute error was 0.33 eV (29% of the mean size) in rev-vdW-DF2, 0.49 (43%) in r²SCAN+rVV10, 0.33 (29%) in optB88-vdW and 0.29 (25%) in RPBE. In rev-vdW-DF2, all of them were too strong. RPBE's error is mostly that of NH₃ and two alkanes, which it binds too weakly or not at all. In rev-vdW-DF2, 7 differences between them of over 0.2 eV (0.61 on average) were 25% off, and 100% had the right sign. So rev-vdW-DF2 missed our pass mark (0.2 eV and 25%, with differences under 50% off and 85% right in sign). Trends between faces are barely tested. No measured case had a halogen, a precursor or a large ligand, or was on Mo or a compound."], "this_network": {"fragments": 46, "steps": {"with a saddle": 68, "with no saddle on their lowest proposed path": 2, "with an estimated top": 1}, "layers": 14}, "how_steps_are_given": "Each functional's list is the reaction energy and the barrier (electronic, in eV), and log10 of the rate constant per second at 200, 300 and 400 °C. All are for the bare face, and count from reactants that lie apart, so crowding changes them. A rate is the constant times each reactant's coverage, and a landing's is for one site at its dose's pressure. The bonds and the prefactor are rev-vdW-DF2's, and the prefactor goes with the electronic barrier at 300 °C. The lists of fastest steps rank only scissions, chosen transfers and desorption, and not additions or most other reverse steps, which may be faster.", "cycle": {"simulation": "rev-vdW-DF2's at 650 °C", "outcome": "self-limited growth, with solid SiO2 favoured", "its last cycle's balance for each Nb atom, to two figures, without traces but with side reactions, which an endless supply of gas can make huge": "Nb(CH3O)5(g) + 2 SiH4(g) → NbSi2(s) + 0.23 HCHO(g) + 0.055 C2H2(g) + 4.7 CO(g) + 11 H2(g) + 0.11 H2O(g)", "route": "One closed route along that cycle's net flows, for one unit of NbSi2. Others run beside it, so its net reaction needn't be the balance. On balance this route takes up no H2.", "net": {"reaction": "Nb(CH3O)5(g) + 2 SiH4(g) → NbSi2(s) + 5 CO(g) + 23/2 H2(g)", "electronic energy, and free energy at 200, 300 and 400 °C with each gas at 1 bar, in eV": {"rev-vdW-DF2": [9.2, -0.84, -2.52, -4.22], "r²SCAN+rVV10": [10.36, 0.32, -1.36, -3.06], "optB88-vdW": [9.52, -0.52, -2.21, -3.91], "RPBE": [8.23, -1.81, -3.5, -5.2]}, "agreement": "The functionals agree on the sign at 300 °C, where they differ by up to 2.14 eV, or 89% of its mean size.", "by_other_methods": {"about": "Enthalpy at 298 K, partly from measurement. The gases and the solid's free atoms are in each method, in Gaussians, with rev-vdW-DF2's vibrations. The atoms condense by their elements' measured enthalpies of sublimation (CRC Handbook, 2000), and a compound forms from its elements in rev-vdW-DF2. It has no spin–orbit coupling, whose lowering of a heavy atom would put deposition further downhill. No rate or simulation uses it. Against the tabulated enthalpies of 12 reductions of gaseous halides and oxides by H₂, the mean absolute error was 0.46 eV (20% of the mean size) in ωB97M-V, 0.55 (23%) in ωB97M(2) and 0.35 (15%) in CCSD(T). So ωB97M-V missed our pass mark (0.5 eV and 15%). On the 26 reactions by which the slabs' methods were checked, the mean absolute error was 0.72 eV (21% of the mean size) in ωB97M-V, 0.85 (25%) in ωB97M(2) and 0.32 (9.4%) in CCSD(T). On the 3 that burn ligands, the mean absolute error was 1.68 eV (2.7% of the mean size) in ωB97M-V, 1.68 (2.7%) in ωB97M(2) and 0.32 (2.1%) in CCSD(T) (on the 1 that gave a value). No scored case had Rh or Ir.", "enthalpy_at_25_°C_eV": {"CCSD(T)": 5.36, "ωB97M-V": 5.7, "ωB97M(2)": 5.78}}}, "doses": [{"dose": "Nb(CH3O)5", "sum": "Nb(CH3O)5(g) + 2 Si* → NbSi2(s) + 5 CO(g) + 15/2 H2(g)", "steps": [{"step": "Nb(CH3O)5(g) → Nb(CH3O)5*", "rev-vdW-DF2": [-2.5, 0.0, 3.7, 3.7, 3.6], "r²SCAN+rVV10": [-2.87, 0.0, 3.7, 3.7, 3.6], "optB88-vdW": [-2.5, 0.0, 3.7, 3.7, 3.6], "RPBE": [-0.08, 0.0, -6.1, -6.0, -5.9]}, {"step": "Nb(CH3O)5* → Nb(CH3O)4* + CH3O*", "rev-vdW-DF2": [-0.51, 0.12, 12.1, 12.3, 12.4], "r²SCAN+rVV10": [-0.53, 0.12, 12.1, 12.3, 12.4], "optB88-vdW": [-0.5, 0.11, 12.1, 12.3, 12.5], "RPBE": [-0.76, 0.0, 13.0, 13.1, 13.1], "bonds_at_the_saddle": "Nb–O 2.84 Å", "log10_prefactor": 13.3}, {"step": "Nb(CH3O)4* → Nb(CH3O)3* + CH3O*", "note": "Its lowest proposed path had no saddle. Any further barrier is the height of a pose on that path over the lowest one.", "rev-vdW-DF2": [-0.45, 0.02, 13.0, 13.1, 13.1], "r²SCAN+rVV10": [-0.45, 0.03, 13.0, 13.1, 13.1], "optB88-vdW": [-0.41, 0.02, 13.0, 13.1, 13.1], "RPBE": [-0.51, 0.0, 13.0, 13.1, 13.1], "log10_prefactor": 13.3}, {"step": "Nb(CH3O)3* → Nb(CH3O)2* + CH3O*", "rev-vdW-DF2": [-0.41, 0.28, 10.2, 10.7, 11.0], "r²SCAN+rVV10": [-0.5, 0.02, 12.9, 12.9, 13.0], "optB88-vdW": [-0.39, 0.22, 10.8, 11.2, 11.4], "RPBE": [-0.59, 0.34, 9.4, 10.1, 10.5], "bonds_at_the_saddle": "Nb–O 2.65 Å", "log10_prefactor": 13.1}, {"step": "Nb(CH3O)2* → Nb(CH3O)* + CH3O*", "rev-vdW-DF2": [-0.32, 0.12, 11.5, 11.7, 11.9], "r²SCAN+rVV10": [-0.38, 0.13, 11.4, 11.7, 11.8], "optB88-vdW": [-0.29, 0.11, 11.6, 11.8, 12.0], "RPBE": [-0.33, 0.01, 12.7, 12.7, 12.7], "bonds_at_the_saddle": "Nb–O 2.99 Å", "log10_prefactor": 12.8}, {"step": "Nb(CH3O)* → Nb* + CH3O*", "rev-vdW-DF2": [0.53, 1.21, -1.5, 0.7, 2.3], "r²SCAN+rVV10": [0.28, 1.11, -0.4, 1.7, 3.1], "optB88-vdW": [0.52, 1.19, -1.2, 1.0, 2.5], "RPBE": [0.91, 1.45, -4.0, -1.3, 0.6], "bonds_at_the_saddle": "Nb–O 2.70 Å", "log10_prefactor": 11.4}, {"step": "CH3O* → CH3* + O*", "times": "5", "rev-vdW-DF2": [-1.26, 1.38, -0.2, 2.3, 4.0], "r²SCAN+rVV10": [-1.35, 1.46, -1.0, 1.6, 3.4], "optB88-vdW": [-1.32, 1.27, 1.1, 3.3, 4.8], "RPBE": [-1.09, 1.47, -1.1, 1.5, 3.3], "bonds_at_the_saddle": "C–O 2.10 Å", "log10_prefactor": 14.4}, {"step": "CH3* → CH2* + H*", "times": "5", "rev-vdW-DF2": [0.09, 0.91, 4.4, 5.9, 6.9], "r²SCAN+rVV10": [0.06, 0.94, 4.1, 5.6, 6.7], "optB88-vdW": [0.11, 0.94, 4.1, 5.6, 6.7], "RPBE": [0.25, 0.93, 4.2, 5.7, 6.7], "bonds_at_the_saddle": "C–H 1.76 Å", "log10_prefactor": 13.9}, {"step": "CH2* → CH* + H*", "times": "5", "rev-vdW-DF2": [-0.16, 0.54, 8.4, 9.2, 9.8], "r²SCAN+rVV10": [-0.18, 0.64, 7.4, 8.4, 9.1], "optB88-vdW": [-0.17, 0.58, 8.0, 8.9, 9.5], "RPBE": [-0.1, 0.6, 7.8, 8.7, 9.4], "bonds_at_the_saddle": "C–H 1.62 Å", "log10_prefactor": 14.0}, {"step": "CH* → C* + H*", "times": "5", "rev-vdW-DF2": [0.58, 1.52, -1.7, 0.9, 2.7], "r²SCAN+rVV10": [0.68, 1.69, -3.5, -0.6, 1.5], "optB88-vdW": [0.6, 1.57, -2.3, 0.4, 2.3], "RPBE": [0.72, 1.64, -3.0, -0.1, 1.9], "bonds_at_the_saddle": "C–H 1.64 Å", "log10_prefactor": 14.3}, {"step": "C* + O* → CO*", "times": "5", "rev-vdW-DF2": [1.03, 2.07, -9.0, -5.1, -2.4], "r²SCAN+rVV10": [1.07, 2.2, -10.4, -6.3, -3.5], "optB88-vdW": [1.15, 2.17, -10.1, -6.0, -3.2], "RPBE": [0.53, 1.96, -7.8, -4.2, -1.6], "bonds_at_the_saddle": "C–O 1.76 Å", "log10_prefactor": 13.1}, {"step": "CO* → CO(g)", "times": "5", "rev-vdW-DF2": [1.41, 1.41, 1.3, 3.7, 5.4], "r²SCAN+rVV10": [1.46, 1.46, 0.8, 3.3, 5.1], "optB88-vdW": [1.37, 1.37, 1.7, 4.1, 5.8], "RPBE": [1.02, 1.02, 5.4, 7.2, 8.4], "log10_prefactor": 16.2}, {"step": "2 H* → H2*", "times": "15/2", "note": "Its top is the highest of several saddles.", "rev-vdW-DF2": [0.68, 1.35, -0.7, 1.9, 3.7], "r²SCAN+rVV10": [0.78, 1.51, -2.5, 0.4, 2.5], "optB88-vdW": [0.68, 1.31, -0.3, 2.2, 4.0], "RPBE": [0.61, 1.27, 0.1, 2.6, 4.3], "bonds_at_the_saddle": "H–H 0.77 Å", "log10_prefactor": 13.7}, {"step": "H2* → H2(g)", "times": "15/2", "rev-vdW-DF2": [0.23, 0.23, 13.0, 13.1, 13.1], "r²SCAN+rVV10": [0.3, 0.3, 12.4, 12.8, 13.1], "optB88-vdW": [0.16, 0.16, 13.0, 13.1, 13.1], "RPBE": [0.02, 0.02, 13.0, 13.1, 13.1], "log10_prefactor": 15.1}, {"step": "Nb* → Nb(s)", "reaction_energy_eV": {"rev-vdW-DF2": -0.3, "r²SCAN+rVV10": 0.05, "optB88-vdW": -0.34, "RPBE": -0.16}}, {"step": "1/2 Nb(s) + Si* → 1/2 NbSi2(s)", "times": "2", "reaction_energy_eV": {"rev-vdW-DF2": -0.68, "r²SCAN+rVV10": -0.78, "optB88-vdW": -0.56, "RPBE": -0.66}}]}, {"dose": "SiH4", "sum": "2 SiH4(g) → 4 H2(g) + 2 Si*", "steps": [{"step": "SiH4(g) → SiH4*", "times": "2", "rev-vdW-DF2": [-0.85, 0.0, 5.2, 5.1, 5.1], "r²SCAN+rVV10": [-0.91, 0.0, 5.2, 5.1, 5.1], "optB88-vdW": [-0.69, 0.0, 5.2, 5.1, 5.1], "RPBE": [-0.22, 0.0, 4.1, 3.8, 3.6]}, {"step": "SiH4* → SiH3* + H*", "times": "2", "rev-vdW-DF2": [-0.51, 0.03, 13.0, 13.1, 13.1], "r²SCAN+rVV10": [-0.61, 0.04, 13.0, 13.1, 13.1], "optB88-vdW": [-0.59, 0.05, 13.0, 13.0, 13.1], "RPBE": [-0.5, 0.04, 13.0, 13.1, 13.1], "bonds_at_the_saddle": "Si–H 1.98 Å", "log10_prefactor": 13.3}, {"step": "SiH3* → SiH2* + H*", "times": "2", "rev-vdW-DF2": [-0.4, 0.15, 12.4, 12.5, 12.6], "r²SCAN+rVV10": [-0.42, 0.2, 11.9, 12.1, 12.3], "optB88-vdW": [-0.23, 0.34, 10.4, 10.9, 11.2], "RPBE": [-0.38, 0.17, 12.2, 12.3, 12.5], "bonds_at_the_saddle": "Si–H 2.27 Å", "log10_prefactor": 13.9}, {"step": "SiH2* → SiH* + H*", "times": "2", "rev-vdW-DF2": [-0.38, 0.03, 13.0, 13.1, 13.1], "r²SCAN+rVV10": [-0.47, 0.01, 13.0, 13.1, 13.1], "optB88-vdW": [-0.39, 0.04, 13.0, 13.1, 13.1], "RPBE": [-0.31, 0.08, 12.7, 12.8, 12.8], "bonds_at_the_saddle": "Si–H 1.97 Å", "log10_prefactor": 13.3}, {"step": "SiH* → Si* + H*", "times": "2", "rev-vdW-DF2": [0.01, 0.75, 6.1, 7.4, 8.3], "r²SCAN+rVV10": [0.0, 0.91, 4.4, 6.0, 7.1], "optB88-vdW": [-0.05, 0.79, 5.7, 7.1, 8.1], "RPBE": [0.01, 0.77, 5.9, 7.2, 8.2], "bonds_at_the_saddle": "Si–H 1.95 Å", "log10_prefactor": 14.0}, {"step": "2 H* → H2*", "times": "4", "values": "as above"}, {"step": "H2* → H2(g)", "times": "4", "values": "as above"}]}]}, "competing_reactions": {"fastest_steps_of_each_reactant_and_ligand": {"Nb(CH3O)5*": [{"step": "Nb(CH3O)5* → Nb(CH3O)4* + CH3O*", "values": "as above"}, {"step": "Nb(CH3O)5* + H* → Nb(CH3O)4* + CH3OH*", "rev-vdW-DF2": [0.79, 1.4, -0.5, 2.1, 3.9], "r²SCAN+rVV10": [0.89, 1.55, -2.1, 0.7, 2.7], "optB88-vdW": [0.82, 1.43, -0.8, 1.8, 3.6], "RPBE": [0.32, 1.34, 0.1, 2.6, 4.3], "bonds_at_the_saddle": "Nb–O 2.35 Å, O–H 1.26 Å", "log10_prefactor": 14.4}, {"step": "Nb(CH3O)5* → Nb(CH3O)5(g)", "rev-vdW-DF2": [2.5, 2.5, -3.1, 1.4, 4.5], "r²SCAN+rVV10": [2.87, 2.87, -7.0, -1.9, 1.7], "optB88-vdW": [2.5, 2.5, -3.0, 1.4, 4.5], "RPBE": [0.08, 0.08, 13.0, 13.1, 13.1], "log10_prefactor": 23.4}], "SiH4*": [{"step": "SiH4* → SiH3* + H*", "values": "as above"}, {"step": "SiH4* → SiH4(g)", "rev-vdW-DF2": [0.85, 0.85, 7.3, 8.8, 9.9], "r²SCAN+rVV10": [0.91, 0.91, 6.7, 8.3, 9.4], "optB88-vdW": [0.69, 0.69, 9.1, 10.3, 11.1], "RPBE": [0.22, 0.22, 13.0, 13.1, 13.1], "log10_prefactor": 16.3}], "H2*": [{"step": "H2* → H2(g)", "values": "as above"}, {"step": "H2* → 2 H*", "note": "Its top is the highest of several saddles.", "rev-vdW-DF2": [-0.68, 0.67, 6.6, 7.8, 8.7], "r²SCAN+rVV10": [-0.78, 0.73, 6.0, 7.3, 8.3], "optB88-vdW": [-0.68, 0.63, 7.0, 8.2, 9.1], "RPBE": [-0.61, 0.65, 6.8, 8.0, 8.9], "bonds_at_the_saddle": "H–H 0.77 Å", "log10_prefactor": 13.7}], "CH3O*": [{"step": "CH3O* → CH3* + O*", "values": "as above"}, {"step": "CH3O* → HCHO* + H*", "rev-vdW-DF2": [0.26, 1.55, -2.7, -0.1, 1.7], "r²SCAN+rVV10": [0.25, 1.51, -2.2, 0.3, 2.1], "optB88-vdW": [0.23, 1.63, -3.5, -0.8, 1.2], "RPBE": [0.51, 1.65, -3.7, -0.9, 1.0], "bonds_at_the_saddle": "C–H 1.65 Å", "log10_prefactor": 13.6}]}, "the_precursor_alone": {"about": "One dose and purge of the precursor on the clean face at 400 °C, in rev-vdW-DF2's simulation.", "gases_given_off_less_taken_up_per_nm2": {"H2(g)": 15, "C2H2(g)": 7.5, "Nb(CH3O)5(g)": -3.2, "HCHO(g)": 0.82, "C2H4(g)": 0.029, "CH3OH(g)": 0.013, "CH4(g)": 0.0072}, "left_on_each_nm2": {"O*": 15, "Si*": 1.5, "SiOCH3*": 0.36}, "one_of_its_routes": "3/7 NbSi2(s) + Nb(CH3O)5(g) → 2/7 Nb5Si3(s) + 5/2 C2H2(g) + 5 H2(g) + 5 O*", "steps": [{"step": "Nb(CH3O)5(g) → Nb(CH3O)5*", "values": "as above"}, {"step": "Nb(CH3O)5* → Nb(CH3O)4* + CH3O*", "values": "as above"}, {"step": "Nb(CH3O)4* → Nb(CH3O)3* + CH3O*", "values": "as above"}, {"step": "Nb(CH3O)3* → Nb(CH3O)2* + CH3O*", "values": "as above"}, {"step": "Nb(CH3O)2* → Nb(CH3O)* + CH3O*", "values": "as above"}, {"step": "Nb(CH3O)* → Nb* + CH3O*", "values": "as above"}, {"step": "CH3O* → CH3* + O*", "times": "5", "values": "as above"}, {"step": "CH3* → CH2* + H*", "times": "5", "values": "as above"}, {"step": "CH2* → CH* + H*", "times": "5", "values": "as above"}, {"step": "2 CH* → C2H2*", "times": "5/2", "rev-vdW-DF2": [0.37, 1.13, 1.4, 3.5, 5.0], "r²SCAN+rVV10": [0.37, 1.32, -0.6, 1.9, 3.6], "optB88-vdW": [0.4, 1.22, 0.5, 2.7, 4.3], "RPBE": [0.22, 1.16, 1.1, 3.3, 4.8], "bonds_at_the_saddle": "C–C 1.82 Å", "log10_prefactor": 13.4}, {"step": "C2H2* → C2H2(g)", "times": "5/2", "rev-vdW-DF2": [2.67, 2.67, -10.6, -5.8, -2.4], "r²SCAN+rVV10": [2.96, 2.96, -13.6, -8.3, -4.5], "optB88-vdW": [2.61, 2.61, -9.9, -5.2, -1.9], "RPBE": [2.07, 2.07, -4.2, -0.5, 2.1], "log10_prefactor": 17.8}, {"step": "2 H* → H2*", "times": "5", "values": "as above"}, {"step": "H2* → H2(g)", "times": "5", "values": "as above"}, {"step": "Nb* → Nb(s)", "values": "as above"}, {"step": "5/7 NbSi2(s) → 1/7 Nb5Si3(s) + Si*", "times": "2", "reaction_energy_eV": {"rev-vdW-DF2": 0.27, "r²SCAN+rVV10": 0.28, "optB88-vdW": 0.15, "RPBE": 0.23}}, {"step": "1/2 Nb(s) + Si* → 1/2 NbSi2(s)", "times": "2", "values": "as above"}]}, "by_thermodynamics": {"about": "Each reactant's most favourable overall reaction by itself or with the film, whatever its rate, among the calculated solids and this network's gases, by rev-vdW-DF2's free energy at 300 °C.", "Nb(CH3O)5": {"reaction": "13/6 NbSi2(s) + Nb(CH3O)5(g) → 5/2 SiO2(s) + 19/6 NbC(s) + 11/6 SiC(s) + 15/2 H2(g)", "electronic energy, and free energy at 200, 300 and 400 °C with each gas at 1 bar, in eV": {"rev-vdW-DF2": [-8.63, -12.94, -13.51, -14.09], "r²SCAN+rVV10": [-9.37, -13.68, -14.24, -14.82], "optB88-vdW": [-9.57, -13.88, -14.44, -15.02], "RPBE": [-5.64, -9.95, -10.52, -11.1]}, "agreement": "The functionals agree on the sign at 300 °C, where they differ by up to 3.92 eV, or 30% of its mean size."}, "SiH4": {"reaction": "SiH4(g) → Si(s) + 2 H2(g)", "electronic energy, and free energy at 200, 300 and 400 °C with each gas at 1 bar, in eV": {"rev-vdW-DF2": [-0.24, -0.74, -0.84, -0.94], "r²SCAN+rVV10": [-0.18, -0.69, -0.78, -0.88], "optB88-vdW": [-0.2, -0.7, -0.8, -0.9], "RPBE": [0.0, -0.51, -0.6, -0.7]}, "agreement": "The functionals agree on the sign at 300 °C, where they differ by up to 0.24 eV, or 32% of its mean size."}, "H2": "none"}, "decomposition_in_the_gas": {"method": "Single points in Gaussian bases in our DFT code, on PBE0-D3(BJ) structures, for the single steps that a search with the learned potential OrbMol-v2 found likeliest. Saddles have transition-state theory's rates, and bonds that break without one a ceiling, from rejoining at every collision. The rates are for 10 Pa of the vapour in 100 Pa of N2, and are forward ones alone, so less is lost where the products rejoin. Surfaces, chains and routes of several steps aren't counted, and can be far faster. Against 5 measured rates of silanes' and aluminium alkyls' eliminations at high pressure, the rates were off by a mean factor of 18.1 in ωB97M-V, 19.8 in PBE0-D3(BJ) and 86.0 in r²SCAN-D4. As free-energy barriers, in ωB97M-V, 8 differences between them of over 0.2 eV (0.68 on average) were 29% off, and 100% had the right sign. So ωB97M-V missed our pass mark (tenfold, with differences under 50% off and 85% right in sign). No transition metal's rate was checked, nor the slowing at low pressure. These rates aren't in the simulation.", "Nb(CH3O)5": {"fastest_at_400_°C": "Nb(CH3O)5 → Nb(CH3O)3(HCHO) + CH3OH", "doubts": ["Some of these results are doubtful; see the notes after them."], "log10 of the calculated channels' forward rate per second at 200, 300 and 400 °C": {"ωB97M-V": [-7.9, -4.1, -1.6], "PBE0-D3(BJ)": [-6.3, -3.0, -0.7], "r²SCAN-D4": [-6.2, -2.9, -0.6], "ωB97M(2)": [-7.8, -3.9, -1.5], "CCSD(T)": [-7.5, -3.8, -1.3]}, "notes_on_the_results": {"doubts": ["The total lacks Nb(CH3O)5 → NbH(CH3O)4 + HCHO, which has no rate but may be faster.", "The splitting of Nb2(CH3O)10 isn't counted as decomposition. In ωB97M-V, 0.433% of the formula units in 10 Pa are single Nb(CH3O)5 at 100 °C, and 100% at 400 °C. The total lacks their reactions with each other, and the oligomers' own channels."]}}, "SiH4": {"fastest_at_400_°C": "SiH4 → SiH2 + H2", "doubts": ["This molecule is one of the check's. At 837 °C and high pressure, ωB97M-V's rate for single molecules is 7.4 times too slow."], "log10 of the calculated channels' forward rate per second at 200, 300 and 400 °C": {"ωB97M-V": [-13.9, -9.4, -6.3], "PBE0-D3(BJ)": [-14.8, -10.2, -6.9], "r²SCAN-D4": [-15.2, -10.5, -7.2], "ωB97M(2)": [-14.9, -10.2, -7.0], "CCSD(T)": [-14.4, -9.8, -6.7]}}, "H2": {"fastest_at_400_°C": "H2 → 2 H", "log10 of a ceiling on the calculated channels' forward rate per second at 200, 300 and 400 °C": {"ωB97M-V": [-39.8, -31.6, -25.8], "PBE0-D3(BJ)": [-38.0, -30.1, -24.5], "r²SCAN-D4": [-39.4, -31.3, -25.6], "ωB97M(2)": [-39.8, -31.6, -25.8], "CCSD(T)": [-40.2, -31.9, -26.1]}}}}, "simulated_growth": {"about": "Simulated every 25 °C. Growth is the metal's atoms a nm² in the last cycle, and counts from 0.15. It's unlimited, as in chemical vapour deposition, if it's over 30 or if a dose of the precursor by itself still deposits over a quarter as much after 200 to 1,900 s of it, on the shared steps, which lack any traps or routes that this cycle's add. That deposit may then still be changing, by tenfold or more. What one reactant deposits otherwise is named at about that share, and etching is a net loss of the metal. Such rates assume an endless supply of gas. Self-limited growth needn't be saturated, since the cycle may clear the residues that stop a reactant by itself. A window is where growth is self-limited, the metal's share of the deposit is within 9 at.% of the film's, the precursor doesn't go on depositing with its residues, and no foreign solid is named. One is named only if it's favoured at the end of every dose (in unlimited growth, of the precursor's), among the elements and the incomplete set of compounds, nearly all binary, that were calculated. The face also has to hold over one atom a nm² of each of its foreign elements, even if only in whole ligands, so a solid may be favoured within a window too. Of several, the one that gains most for each of its atoms is named, though another may be more stable. All four functionals put every checked deposition from a halide, a carbonyl or RuO4 too far uphill, by about half of its enthalpy's mean size, so a lack of growth, or etching, may be false even where they agree.", "doubt": "The precursor's carbon has no sink in the model's main runs, so any that stays shuts the face, and limits the growth by assumption. A lack of deposition by the precursor alone, or a window's upper end, is therefore no sign that it's stable. In the other limit, if its carbon can also become graphite with no barrier, which may be too easy, the precursor alone still stops up to 650 °C in rev-vdW-DF2. Other residues, or fragments that don't reach bare C, can still shut the face, so that is no sign of stability either. Near or below the simulated amounts of O* and Si*, DFT's layers rebuild the face or react, so their saturation is unsure, and a real face may go on reacting.", "rev-vdW-DF2": {"outcomes": {"50 to 75 °C": "no growth of NbSi2, with solid SiO2 favoured", "100 to 175 °C": "no growth of NbSi2, with solid SiC favoured", "200 to 625 °C": "no growth of NbSi2, with solid SiO2 favoured", "650 °C": "self-limited growth, with solid SiO2 favoured"}, "°C": [100, 150, 200, 250, 300, 350, 400], "Nb in a cycle": [0, 0.0054, 0.0071, 0, 0, 0, 0], "Si in a cycle": [0, 0.011, 0.014, 0, 0, 0, 0], "Nb from the precursor alone, with no sink for its carbon": [0, 0.012, 0, 0, 0, 0, 0], "Nb from the precursor alone, if its residues can form solids, and its carbon graphite, with no barrier": [0, 0.012, 0.025, 0, 0, 0, 0], "still_changing_in_the_last_cycle": "150 and 200 to 225 °C", "C left in broken ligands by its first dose": [4.3, 5.1, 6.6, 9.7, 6.4, 3.1, 0.36], "at_400_°C_where_the_cycles_give_no_growth": {"left_on_each_nm2": {"Si*": 16, "O*": 15}, "most_limiting_step": "None was found within a few cycles, but making 2 OH* → H2O* + O* ten times faster both ways helps later. Over the last 20 of 200 more cycles the mean growth is 0.0002 with that haste, and 7.6e-05 without. No other step was followed so long."}}, "r²SCAN+rVV10": {"outcomes": {"50 to 100 °C": "no growth of NbSi2, with solid SiO2 favoured", "125 to 175 °C": "self-limited growth, with solid SiO2 favoured", "200 °C": "no growth of NbSi2, with solid SiC favoured", "225 to 650 °C": "no growth of NbSi2, with solid SiO2 favoured"}, "°C": [100, 150, 200, 250, 300, 350, 400], "Nb in a cycle": [0.05, 1.5, 0.01, 0, 0, 0, 0], "Si in a cycle": [0.099, 3.0, 0.02, 0, 0, 0, 0], "Nb from the precursor alone, with no sink for its carbon": [0, 0.012, 0, 0.028, 0, 0, 0], "Nb from the precursor alone, if its residues can form solids, and its carbon graphite, with no barrier": [0, 0.012, 0.0058, 0.032, 0.12, 0, 0], "still_changing_in_the_last_cycle": "175 to 225 °C", "C left in broken ligands by its first dose": [0.022, 1.0, 6.4, 8.7, 7.1, 3.6, 2.8], "at_100_°C_where_the_cycles_give_no_growth": {"left_on_each_nm2": {"H*": 6.5, "Nb(CH3O)*": 4.6, "SiH*": 3.9}, "most_limiting_step": "Nb(CH3O)* → Nb* + CH3O*, in the dose and purge of SiH4. Its barrier on the bare face is 1.11 eV. Made ten times faster both ways, it raises the growth a few cycles later from 0.05 to 0.48, the most of 11 tried that pile up no residue. Over the last 20 of 200 more cycles the mean growth is 0.48 with that haste, and 0.05 without. It makes a bare adatom, which real growth may not need."}}, "optB88-vdW": {"outcomes": {"50 to 150 °C": "no growth of NbSi2, with solid SiC favoured", "175 to 650 °C": "no growth of NbSi2, with solid SiO2 favoured"}, "°C": [100, 150, 200, 250, 300, 350, 400], "Nb in a cycle": [0, 0, 0, 0, 0, 0, 0], "Si in a cycle": [0.0087, 0.0088, 0, 0, 0, 0, 0], "Nb from the precursor alone, with no sink for its carbon": [0, 0.019, 0.021, 0, 0, 0, 0], "Nb from the precursor alone, if its residues can form solids, and its carbon graphite, with no barrier": [0, 0.021, 0.014, 0, 0, 0, 0], "still_changing_in_the_last_cycle": "125 and 175 °C", "C left in broken ligands by its first dose": [4.8, 5.4, 8.6, 7.8, 4.0, 1.3, 0], "at_400_°C_where_the_cycles_give_no_growth": {"left_on_each_nm2": {"Si*": 16, "O*": 16}, "most_limiting_step": "None was found within a few cycles, but making 2 OH* → H2O* + O* ten times faster both ways helps later. Over the last 20 of 200 more cycles the mean growth is 5.1e-06 with that haste, and 6.4e-07 without. No other step was followed so long."}}, "RPBE": {"outcomes": {"50 to 650 °C": "no growth of NbSi2"}, "°C": [100, 150, 200, 250, 300, 350, 400], "Nb in a cycle": [0, 0, 0, 0, 0, 0, 0], "Si in a cycle": [0, 0, 0, 0, 0, 0, 0], "Nb from the precursor alone, with no sink for its carbon": [0, 0, 0, 0, 0, 0, 0], "Nb from the precursor alone, if its residues can form solids, and its carbon graphite, with no barrier": [0, 0, 0, 0, 0, 0, 0], "C left in broken ligands by its first dose": [0, 0, 0, 0, 0, 0, 0], "at_400_°C_where_the_cycles_give_no_growth": {"left_on_each_nm2": {"Si*": 16}, "most_limiting_step": "Nb(CH3O)5* → Nb(CH3O)4* + CH3O*, in the dose and purge of Nb(CH3O)5. Its barrier on the bare face is 0.00 eV. Made ten times faster both ways, it raises the growth a few cycles later from 2.1e-05 to 3.8e-05, the most of 20 tried that pile up no residue. Over the last 20 of 200 more cycles the mean growth is 3.7e-05 with that haste, and 2.1e-05 without."}}, "rev-vdW-DF2, if every adsorbate crowds every other": {"50 to 150 °C": "no growth of NbSi2, with solid SiO2 favoured", "175 to 225 °C": "self-limited growth, with solid SiO2 favoured", "250 to 650 °C": "no growth of NbSi2, with solid SiO2 favoured"}}, "one_simulated_cycle": {"about": "Cycle 17 of rev-vdW-DF2's simulation at 650 °C, on each nm². Only the largest amounts are given.", "doses": [{"dose": "Nb(CH3O)5", "gases_given_off_less_taken_up": {"H2(g)": 2.1, "CO(g)": 1.4, "Nb(CH3O)5(g)": -0.29, "HCHO(g)": 0.067, "C2H2(g)": 0.016}, "left_after_its_purge": {"Si*": 15, "O*": 14}, "change_in_solids": {"NbSi2(s)": 0.29}}, {"dose": "SiH4", "gases_given_off_less_taken_up": {"H2(g)": 1.2, "SiH4(g)": -0.58}, "left_after_its_purge": {"Si*": 16, "O*": 14}, "change_in_solids": {}}, {"dose": "H2", "gases_given_off_less_taken_up": {"H2(g)": -0.033, "H2O(g)": 0.033}, "left_after_its_purge": {"Si*": 16, "O*": 14}, "change_in_solids": {}}]}, "simulated_window_up_to_400_°C": {"rev-vdW-DF2": "none", "r²SCAN+rVV10": "none", "optB88-vdW": "none", "RPBE": "none", "agreement": "No functional has one.", "rev-vdW-DF2, if every adsorbate crowds every other": "none", "self-limited growth, without the window's other conditions": {"rev-vdW-DF2": "none", "r²SCAN+rVV10": "125 to 175 °C", "optB88-vdW": "none", "RPBE": "none"}}}